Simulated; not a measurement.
{"formula": "AgPS3", "space_group": "C2/m", "property": "Raman spectrum", "method": {"name": "harmonic modes at Γ, from force constants, Born charges and Raman tensors by perturbation theory in r²SCAN, with Placzek's formula for a powder's areas at 532 nm and 300 K, off resonance", "program": "The DFT code, with our own scripts for the modes, their symmetries and their areas", "known_error": "In our tests on 40 insulators, half of 110 measured Raman lines were met within 1.4%, and nine in ten within 7%; the line of largest area was the one that is measured strongest in 8 of 10 crystals (whose spectra we took from memory), and no efficiency was set against a measured one."}, "notes": ["Strongest means of largest area. Widths aren't calculated, and a narrow line may stand taller.", "Only a few kinds of bond are examined in naming a mode's motion, so it may also stretch others.", "The remaining notes are on the crystal's structure and ground state.", "r²SCAN puts Cu's and Ag's filled d levels too high, so such a compound's gap is typically 0.6 to 1.1 eV too narrow, and can close."], "caution": "Some of these results are doubtful; see the notes after them.", "values": {"lines_allowed_by_symmetry": 15, "strongest_line_cm-1": 418, "strongest_line_percent_of_area": 44, "strongest_line_efficiency_1e-9_per_cm_per_sr": 3900, "total_efficiency_1e-9_per_cm_per_sr": 8900, "lines": [{"frequency_cm-1": 35, "symmetry": "Bg", "area_percent_of_strongest": null, "kinetic_energy_and_motion": "Ag 90%"}, {"frequency_cm-1": 50, "symmetry": "Bg", "area_percent_of_strongest": 15, "kinetic_energy_and_motion": "Ag 93%"}, {"frequency_cm-1": 64, "symmetry": "Ag", "area_percent_of_strongest": "<1", "kinetic_energy_and_motion": "Ag 89%"}, {"frequency_cm-1": 85, "symmetry": "Bg", "area_percent_of_strongest": "<1", "kinetic_energy_and_motion": "S 98%; turns P₂S₆ groups"}, {"frequency_cm-1": 142, "symmetry": "Bg", "area_percent_of_strongest": 2, "kinetic_energy_and_motion": "S 67%, P 20%; turns P₂S₆ groups"}, {"frequency_cm-1": 148, "symmetry": "Ag", "area_percent_of_strongest": 7, "kinetic_energy_and_motion": "S 78%, P 21%; turns P₂S₆ groups"}, {"frequency_cm-1": 189, "symmetry": "Bg", "area_percent_of_strongest": 20, "kinetic_energy_and_motion": "S 99%; bends P₂S₆ groups"}, {"frequency_cm-1": 201, "symmetry": "Ag", "area_percent_of_strongest": 18, "kinetic_energy_and_motion": "S 85%; bends P₂S₆ groups"}, {"frequency_cm-1": 234, "symmetry": "Ag", "area_percent_of_strongest": 8, "kinetic_energy_and_motion": "S 81%; bends P₂S₆ groups"}, {"frequency_cm-1": 255, "symmetry": "Bg", "area_percent_of_strongest": 12, "kinetic_energy_and_motion": "S 74%, P 25%; bends P₂S₆ groups"}, {"frequency_cm-1": 295, "symmetry": "Ag", "area_percent_of_strongest": 11, "kinetic_energy_and_motion": "S 74%, P 25%; bends P₂S₆ groups"}, {"frequency_cm-1": 372, "symmetry": "Bg", "area_percent_of_strongest": 25, "kinetic_energy_and_motion": "P 54%, S 46%; stretches P–S antisymmetrically"}, {"frequency_cm-1": 418, "symmetry": "Ag", "area_percent_of_strongest": 100, "kinetic_energy_and_motion": "S 99%; stretches P–S symmetrically"}, {"frequency_cm-1": 575, "symmetry": "Ag", "area_percent_of_strongest": 7, "kinetic_energy_and_motion": "P 66%, S 34%; stretches P–S symmetrically"}, {"frequency_cm-1": 603, "symmetry": "Ag", "area_percent_of_strongest": 3, "kinetic_energy_and_motion": "P 62%, S 38%; stretches P–S"}], "optical_modes_by_where_symmetry_allows_them": {"Raman": "8Ag + 7Bg", "infrared": "4Au + 8Bu"}, "mean_electronic_permittivity": 5.71}, "structure": {"cell": {"a": 11.604, "b": 7.022, "c": 7.064, "beta": 129.31}, "sites": [["Ag", "4g", 0, 0.23, 0], ["P", "4i", 0.1523, 0, 0.5886], ["S", "4h", 0, 0.2215, 0.5], ["S", "4i", 0.2, 0, 0.3601], ["S", "4i", 0.3227, 0, 0.9469]], "relaxed_in": "r²SCAN", "starting_structure": "a measured one from the Crystallography Open Database"}, "ground_state": {"method": "r²SCAN", "program": "dft", "energy_above_hull_meV_per_atom": 6, "magnetic_order": "none"}, "notes_on_the_results": {"notes": ["Its lines under 50 cm⁻¹ aren't counted among the strongest, in the shares or in the efficiencies. They lie close to the laser's own line, and their areas go nearly as the inverse square of an unsure frequency. As calculated, and in percent of the strongest line above 50 cm⁻¹, the area is 3 at 35 cm⁻¹.", "In the vibration at 418 cm⁻¹, with the largest move of an atom taken as 0.1 Å, the first-order changes of length include +0.03 to +0.08 Å for P–S (1.99 to 2.13 Å long, and changing most at 2.13).", "For the three strongest lines above 50 cm⁻¹, the sites with at least 15% of the kinetic energy are: S1 (76%) in the Ag line at 418 cm⁻¹; P (54%) and S1 (46%) in the Bg line at 372 cm⁻¹; S1 (40%), S3 (30%) and S2 (29%) in the Bg line at 189 cm⁻¹. An element's sites are numbered in the structure's order.", "With a least direct gap of only 1.90 eV in r²SCAN, the Raman strengths are rough, and in our test a gap of 1.2 eV gave ZnO the wrong strongest line. They grow fast as a gap narrows, so any error in the gap shows in them, and a laser of 2.33 eV that is near the real gap, or above it, gives other strengths, by resonance.", "A separate calculation of its harmonic spectrum, by frozen waves, found no imaginary mode at its own wavevectors.", "The remaining notes are on the crystal's structure and ground state.", "Its volume ends 5% larger than in the measured structure from which it began, which is beyond the usual error."]}, "run_times": {"this_property": ["r²SCAN DFPT Γ-point phonons, permittivity and Born charges with their ground state (10 atoms, 4×4×4 k-mesh, further k-points of its own for the field's response): 23 s on 16 vCPUs (AMD EPYC).", "r²SCAN DFPT Raman tensors and χ⁽²⁾ with their ground state (10 atoms, 4×4×4 k-mesh, further k-points of its own for the field's response): 66 s on 16 vCPUs (AMD EPYC).", "Together these used 24 vCPU-minutes."]}}